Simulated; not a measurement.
{"material": "amorphous SiO₂/largely crystalline HfO₂ with an oxide layer of 50% La and 50% Mo", "family": "dipole layers between amorphous silica and largely crystalline hafnia", "design": {"dopant": "La", "codopant": "Mo", "share": 50}, "added_cations_1e14_per_cm2": {"La": 3.63, "Mo": 3.63}, "method": "Learned potentials made this structure. NEP89 quenched the two films, and PET-MAD relaxed them, and then, with every mass set to 25 u, melted the middle of the stack at 5000 K, held it at 3200 K for 4.5 ps, cooled it to 1400 K in 9 ps and then to 100 K, and relaxed it. r²SCAN at 500 eV (PAW, Γ point, dipole correction) then relaxed it for up to 12 steps, towards 0.12 eV/Å. Atoms tagged 0 stayed where the potentials put them, and those tagged 2 moved as one body. The undoped stacks' and crystalline oxides' values were calculated beforehand in the DFT code, with the same PAW files. A threshold shift is the vacuum step of a blank, which is the same stack with a layer of HfO₂, less this stack's.", "check_against_measurements": "This method missed its check: for six elements, differences between mean shifts were 0.32 V off, where 0.25 was allowed and predicting no change gives 0.44. That supports a large change's direction, and not its size. The other quantities are unchecked. No measured shift was compared for Mo.", "limits": "There is no silicon channel, gate metal or fixed charge, and the layer was put at the interface by hand. The potentials have no explicit long-range electrostatics. PET-MAD's energies favour large dipoles more than r²SCAN's do, so it probably exaggerates differences between layers. The slab's free faces can set its gap. The melt's height is fixed by an assumed volume for each oxide, which the added thickness mostly repeats.", "note": "This is one small glass. Its step scatters from glass to glass by 0.6 to 1.2 V, depending on the layer, so only the mean of many is a prediction. A state's shares are as the DFT code divides it among the atoms, and another division would give other shares.", "zero_of_the_shifts": "The blank only adds HfO₂ to HfO₂, which should shift nothing, yet its vacuum step lies 0.26 ± 0.05 V from that of the stack with no layer, for an unknown cause. So the zero of these shifts is unsure by about that much, and those from the blank were mostly more negative than the measured ones.", "threshold_shift_of_all_cells_V": {"mean": -0.446, "standard_error": 0.066, "cells": 127, "mean_from_the_stack_with_no_layer": -0.179}, "r2SCAN": {"vacuum_step_hafnia_less_silica_eV": -1.094, "slab_gap_eV": 2.848, "highest_filled_state_shares": {"O": 0.95, "Si": 0.0, "Hf": 0.05, "La": 0.0, "Mo": 0.0}, "lowest_empty_state_shares": {"O": 0.39, "Si": 0.0, "Hf": 0.02, "La": 0.03, "Mo": 0.56}, "threshold_shift_V": -0.272, "largest_force_left_eV_per_angstrom": 0.119, "dopants": {"La": {"effective_coordination_number": 5.98, "oxygen_bond_angstrom": 2.448, "share_of_its_oxygens_on_Si": 0.55, "share_of_its_oxygens_on_Hf": 0.41}, "Mo": {"effective_coordination_number": 3.83, "oxygen_bond_angstrom": 1.776, "share_of_its_oxygens_on_Si": 0.13, "share_of_its_oxygens_on_Hf": 0.4}}, "Si_O_Si_bridges": 41, "oxygens_on_one_Si": 14, "O_O_bonds": 0}, "structure_from_the_learned_potentials": {"cell_angstrom": [10.5, 10.5, 30.0], "elements": "O O O O O Si Si O Si Si Si Si O O O O O O Si O O O Si O Si Si O Si Si O O O O O O Si O O O O Si O O O O Si Si Si O O O Si Si Si O O O O O O O Si O O O Si O O Si Si O O Hf O O O Hf Hf O O O O Hf O O Hf O O Hf O Hf O O O Hf O O O O O Hf Hf O O O O O O O Hf O O O O O O O Hf Hf Hf Hf O O O O O Hf O O Hf Hf O O Hf Hf O O Hf Hf O Hf Hf O O La O O Mo O O Mo O Mo O O O O O O O O La O O La O La Mo O O", "tags": "00011101110100101100001110110011101000110001010010101100001001111000111112211211212111211122221112222112222221121112112221112222221211211211122111111111111111111111111111", "positions_angstrom": [[0.65, 7.372, 8.559], [7.923, 1.244, 8.788], [8.606, 9.774, 5.775], [1.809, 8.271, 16.898], [2.94, 2.865, 9.591], [7.398, 7.058, 9.943], [7.054, 9.508, 6.217], [2.999, 0.442, 13.565], [8.047, 2.844, 9.158], [3.888, 4.826, 12.573], [3.577, 5.791, 7.15], [3.341, 10.054, 12.239], [9.646, 9.429, 8.082], [1.666, 3.479, 5.223], [8.884, 7.684, 10.058], [0.365, 2.667, 7.321], [9.679, 3.89, 14.741], [2.373, 8.748, 12.213], [6.63, 6.561, 6.953], [2.725, 1.775, 6.844], [2.504, 6.864, 6.55], [7.392, 6.573, 8.397], [0.148, 3.427, 10.877], [9.046, 1.603, 13.626], [6.783, 4.298, 11.475], [6.426, 0.661, 8.525], [5.682, 0.285, 9.902], [8.494, 3.094, 13.892], [10.016, 9.482, 6.514], [9.395, 3.806, 5.45], [9.328, 3.101, 10.068], [7.155, 5.806, 10.964], [7.419, 10.019, 11.785], [0.58, 0.2, 6.331], [6.749, 10.368, 15.451], [1.262, 1.297, 7.334], [8.175, 3.65, 7.763], [7.003, 2.709, 5.524], [6.816, 3.357, 10.124], [3.298, 5.134, 11.087], [0.353, 3.848, 6.174], [1.536, 0.612, 8.763], [5.041, 6.431, 7.241], [6.274, 8.176, 10.276], [3.737, 4.37, 6.404], [0.743, 8.838, 12.124], [5.783, 1.675, 5.833], [3.136, 2.977, 5.839], [7.855, 3.818, 12.591], [4.432, 2.27, 5.106], [7.118, 3.655, 17.76], [7.929, 3.869, 6.176], [2.584, 4.475, 9.808], [2.182, 1.464, 10.019], [6.676, 9.743, 7.79], [6.801, 7.912, 6.048], [5.627, 1.62, 7.467], [6.175, 0.134, 5.391], [4.857, 9.53, 12.063], [0.434, 5.36, 6.791], [0.163, 8.031, 6.098], [10.124, 8.408, 9.294], [0.399, 9.084, 10.54], [5.353, 4.186, 12.243], [0.257, 10.178, 12.926], [0.928, 6.899, 7.004], [2.892, 5.455, 8.581], [7.207, 5.324, 6.066], [6.09, 9.631, 10.999], [0.783, 7.049, 17.304], [0.981, 4.511, 10.027], [1.19, 6.497, 18.854], [10.484, 2.566, 19.289], [1.544, 0.155, 22.881], [10.289, 8.26, 24.891], [6.722, 6.527, 21.242], [6.87, 7.454, 19.39], [3.292, 1.572, 23.365], [0.697, 5.985, 16.141], [10.435, 1.43, 21.2], [6.793, 0.202, 24.836], [4.225, 1.551, 15.731], [10.29, 6.82, 23.368], [3.219, 9.36, 20.811], [1.228, 9.099, 19.249], [8.463, 4.813, 20.86], [5.04, 7.935, 23.078], [10.283, 9.4, 21.223], [0.545, 9.959, 17.521], [4.816, 1.26, 19.286], [5.041, 9.408, 24.466], [8.552, 5.406, 22.882], [3.291, 0.203, 24.838], [8.538, 7.932, 23.08], [1.517, 10.45, 20.78], [3.204, 1.348, 21.277], [5.21, 6.374, 19.069], [6.787, 8.261, 24.894], [5.041, 2.686, 23.074], [6.792, 5.451, 24.837], [5.041, 4.158, 24.465], [1.566, 5.241, 20.658], [1.604, 0.461, 15.98], [10.294, 5.452, 24.841], [3.291, 5.453, 24.839], [3.292, 8.262, 24.892], [8.552, 0.155, 22.882], [1.543, 5.405, 22.882], [10.293, 0.2, 24.839], [10.055, 7.886, 19.85], [6.625, 3.945, 20.902], [8.541, 2.684, 23.079], [10.342, 4.08, 20.773], [7.42, 3.119, 15.149], [9.772, 0.481, 18.82], [1.54, 7.933, 23.081], [9.802, 3.309, 17.48], [4.933, 5.2, 20.721], [3.29, 6.823, 23.367], [6.789, 6.822, 23.368], [1.541, 9.408, 24.467], [3.24, 6.534, 21.04], [8.254, 8.913, 19.933], [7.094, 8.475, 17.462], [5.046, 0.159, 22.881], [10.293, 3.011, 24.889], [8.542, 9.407, 24.467], [6.789, 3.012, 24.89], [1.544, 2.683, 23.078], [1.544, 4.157, 24.466], [8.755, 0.266, 20.668], [3.293, 3.011, 24.891], [3.212, 4.024, 21.12], [3.235, 2.612, 19.66], [6.79, 1.574, 23.366], [10.475, 6.582, 21.282], [7.168, 0.834, 18.11], [8.544, 4.157, 24.466], [4.906, 10.466, 20.802], [6.802, 1.019, 21.083], [6.484, 2.522, 19.357], [10.292, 1.57, 23.365], [5.042, 5.408, 22.88], [4.821, 3.756, 19.182], [8.513, 9.746, 13.629], [0.027, 7.591, 12.854], [8.5, 2.683, 19.859], [5.05, 7.448, 14.51], [3.897, 9.891, 17.229], [9.302, 10.134, 16.267], [3.423, 0.075, 15.701], [5.001, 6.723, 16.036], [7.583, 10.086, 16.935], [1.698, 1.205, 19.05], [8.349, 5.681, 16.413], [8.588, 6.23, 19.434], [5.569, 8.941, 19.779], [9.997, 8.042, 17.709], [3.048, 0.5, 10.941], [4.158, 9.008, 14.728], [1.666, 3.79, 19.113], [0.727, 5.598, 13.921], [2.747, 4.104, 13.444], [4.194, 6.295, 13.311], [0.979, 1.814, 13.599], [6.705, 7.766, 14.093], [3.455, 7.969, 18.912], [8.385, 4.002, 16.547], [0.973, 1.987, 11.0], [0.065, 3.827, 12.41]]}, "structure_after_r2SCAN": {"cell_angstrom": [10.5, 10.5, 30.0], "elements": "O O O O O Si Si O Si Si Si Si O O O O O O Si O O O Si O Si Si O Si Si O O O O O O Si O O O O Si O O O O Si Si Si O O O Si Si Si O O O O O O O Si O O O Si O O Si Si O O Hf O O O Hf Hf O O O O Hf O O Hf O O Hf O Hf O O O Hf O O O O O Hf Hf O O O O O O O Hf O O O O O O O Hf Hf Hf Hf O O O O O Hf O O Hf Hf O O Hf Hf O O Hf Hf O Hf Hf O O La O O Mo O O Mo O Mo O O O O O O O O La O O La O La Mo O O", "tags": "00011101110100101100001110110011101000110001010010101100001001111000111112211211212111211122221112222112222221121112112221112222221211211211122111111111111111111111111111", "positions_angstrom": [[0.65, 7.372, 8.559], [7.923, 1.244, 8.788], [8.606, 9.774, 5.775], [1.99, 8.579, 16.707], [2.988, 2.86, 9.562], [7.426, 7.073, 9.934], [7.054, 9.508, 6.217], [3.115, 0.5, 13.482], [8.056, 2.84, 9.154], [3.938, 4.886, 12.548], [3.577, 5.791, 7.15], [3.412, 10.075, 12.184], [9.646, 9.429, 8.082], [1.666, 3.479, 5.223], [8.919, 7.681, 10.06], [0.365, 2.667, 7.321], [9.787, 4.037, 14.64], [2.434, 8.773, 12.184], [6.63, 6.561, 6.953], [2.725, 1.775, 6.844], [2.504, 6.864, 6.55], [7.392, 6.573, 8.397], [0.176, 3.425, 10.832], [9.162, 1.713, 13.59], [6.805, 4.319, 11.446], [6.426, 0.661, 8.525], [5.666, 0.296, 9.887], [8.595, 3.197, 13.839], [10.016, 9.482, 6.514], [9.395, 3.806, 5.45], [9.347, 3.063, 10.059], [7.173, 5.827, 10.949], [7.484, 10.091, 11.687], [0.58, 0.2, 6.331], [6.938, 10.586, 15.253], [1.262, 1.297, 7.334], [8.175, 3.65, 7.763], [7.003, 2.709, 5.524], [6.826, 3.371, 10.104], [3.291, 5.129, 11.073], [0.353, 3.848, 6.174], [1.536, 0.612, 8.763], [5.041, 6.431, 7.241], [6.314, 8.197, 10.259], [3.737, 4.37, 6.404], [0.812, 8.937, 12.083], [5.783, 1.675, 5.833], [3.136, 2.977, 5.839], [7.904, 3.861, 12.535], [4.432, 2.27, 5.106], [7.297, 4.052, 17.657], [7.929, 3.869, 6.176], [2.601, 4.458, 9.789], [2.22, 1.467, 9.994], [6.676, 9.743, 7.79], [6.801, 7.912, 6.048], [5.627, 1.62, 7.467], [6.175, 0.134, 5.391], [4.922, 9.522, 12.042], [0.434, 5.36, 6.791], [0.163, 8.031, 6.098], [10.143, 8.423, 9.292], [0.44, 9.128, 10.504], [5.378, 4.202, 12.215], [0.385, 10.301, 12.861], [0.928, 6.899, 7.004], [2.892, 5.455, 8.581], [7.207, 5.324, 6.066], [6.142, 9.655, 10.966], [0.986, 7.344, 17.123], [0.992, 4.481, 9.938], [1.398, 6.791, 18.668], [10.655, 2.867, 19.118], [1.735, 0.44, 22.684], [10.479, 8.545, 24.694], [6.909, 6.81, 21.046], [7.054, 7.739, 19.197], [3.482, 1.857, 23.168], [0.908, 6.264, 15.975], [10.614, 1.715, 21.003], [6.984, 0.487, 24.639], [4.495, 1.666, 15.477], [10.48, 7.105, 23.171], [3.405, 9.663, 20.615], [1.399, 9.39, 19.072], [8.637, 5.086, 20.665], [5.231, 8.22, 22.88], [10.468, 9.681, 21.039], [0.729, 10.26, 17.357], [4.997, 1.553, 19.096], [5.232, 9.693, 24.269], [8.743, 5.691, 22.685], [3.482, 0.488, 24.64], [8.728, 8.217, 22.883], [1.702, 10.741, 20.591], [3.385, 1.642, 21.08], [5.396, 6.661, 18.876], [6.978, 8.546, 24.697], [5.231, 2.971, 22.877], [6.983, 5.736, 24.64], [5.232, 4.443, 24.268], [1.748, 5.523, 20.473], [1.829, 0.758, 15.869], [10.484, 5.736, 24.644], [3.482, 5.738, 24.642], [3.482, 8.547, 24.695], [8.743, 0.44, 22.685], [1.734, 5.69, 22.685], [10.484, 0.485, 24.642], [10.237, 8.166, 19.668], [6.791, 4.226, 20.735], [8.732, 2.968, 22.882], [10.529, 4.369, 20.602], [7.548, 3.296, 15.108], [9.928, 0.772, 18.638], [1.731, 8.218, 22.884], [9.973, 3.622, 17.324], [5.118, 5.488, 20.527], [3.48, 7.108, 23.169], [6.979, 7.107, 23.171], [1.732, 9.693, 24.27], [3.428, 6.822, 20.855], [8.436, 9.19, 19.76], [7.301, 8.78, 17.301], [5.236, 0.444, 22.684], [10.484, 3.296, 24.692], [8.732, 9.692, 24.27], [6.98, 3.297, 24.693], [1.734, 2.968, 22.88], [1.734, 4.442, 24.269], [8.94, 0.524, 20.488], [3.484, 3.296, 24.694], [3.395, 4.309, 20.929], [3.413, 2.904, 19.464], [6.981, 1.858, 23.169], [10.673, 6.87, 21.089], [7.341, 1.17, 17.888], [8.735, 4.442, 24.269], [5.097, 10.76, 20.604], [6.994, 1.302, 20.881], [6.661, 2.824, 19.173], [10.483, 1.855, 23.168], [5.233, 5.693, 22.683], [4.994, 4.051, 18.991], [8.632, 9.828, 13.508], [0.029, 7.74, 12.825], [8.676, 3.017, 19.681], [5.218, 7.551, 14.332], [4.11, 10.146, 17.136], [9.496, 10.407, 16.099], [3.63, 0.234, 15.572], [5.322, 6.758, 15.816], [7.771, 10.39, 16.751], [1.862, 1.49, 18.856], [8.558, 5.972, 16.173], [8.773, 6.508, 19.248], [5.76, 9.222, 19.61], [10.188, 8.31, 17.532], [3.104, 0.485, 10.873], [4.336, 9.092, 14.698], [1.84, 4.085, 18.928], [0.81, 5.73, 13.795], [2.806, 4.196, 13.455], [4.283, 6.389, 13.19], [1.099, 1.923, 13.593], [6.845, 7.902, 13.833], [3.628, 8.242, 18.764], [8.543, 4.298, 16.408], [1.033, 2.009, 10.987], [0.122, 3.89, 12.344]]}, "run_times": ["melt and quench of 2 cells with the learned potential PET-MAD, 64 runs (170 atoms): 2,538 to 6,444 s each on 4 vCPUs (AMD EPYC, Intel Xeon).", "r²SCAN relaxation, 128 runs (170 atoms): 143 to 1,009 s each on 16 vCPUs (AMD EPYC, Intel Xeon).", "HSE06 single point, 4 runs (170 atoms): 505 to 1,265 s each on 16 vCPUs (AMD EPYC, Intel Xeon)."]}